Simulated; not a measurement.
{"formula": "KIn2I3", "space_group": "I4/mmm", "property": "refractive index and optical absorption", "method": {"name": "r²SCAN+rVV10 by independent particles, moved to HSE06's gap, without excitons, local fields, phonons or spin–orbit coupling", "program": "dft", "known_error": "In our tests on 54 crystals with direct gaps over 1.2 eV, it missed the refractive index measured below the gap by 3% on average, while Abbe numbers were about a quarter too high, and absorption near the edge was often only half the measured."}, "notes": ["If p, d or f levels of I form a band edge, spin–orbit coupling mixes them, which can shrink the spread between polarisations.", "The onsets share the error of HSE06's gap. In our tests on 31 oxides and halides of Zn, Cd, Ga, In, Ge, Sn or Sb, HSE06's gap was nearly always narrower than the measured one, by 0.55 eV on average.", "Coordinates of k are in the reciprocal axes of the conventional cell.", "The remaining notes are on the crystal's structure and ground state.", "The gap of a halide in r²SCAN+rVV10 is typically 25 to 35% too narrow, by our tests."], "caution": "Some of these results are doubtful; see the notes after them.", "values": {"refractive_index_at_long_wavelengths": 2.37, "electronic_permittivity": 5.62, "refractive_index_at_589_nm": 2.83, "refractive_index_at_589_nm_by_polarisation": {"across c": 2.96, "along c": 2.55}, "birefringence_at_long_wavelengths": 0.104, "birefringence_at_589_nm": 0.416, "abbe_number": null, "onset_of_direct_absorption_at_1_per_μm_eV": 2.1, "onset_above_band_gap_eV": 0.02, "onset_of_direct_absorption_at_10_per_μm_eV": 2.87, "direct_absorption_at_589_nm_per_μm": 1.6, "efficiency_of_an_ideal_solar_cell_0.5_μm_thick_by_direct_absorption_percent": 20.1}, "structure": {"cell": {"a": 4.893, "c": 20.828}, "sites": [["K", "2a", 0, 0, 0], ["In", "4e", 0, 0, 0.3335], ["I", "2b", 0, 0, 0.5], ["I", "4e", 0, 0, 0.167]], "relaxed_in": "r²SCAN+rVV10", "starting_structure": "a calculated one from the Alexandria database"}, "ground_state": {"method": "r²SCAN+rVV10", "program": "dft", "energy_above_hull_meV_per_atom": 44, "magnetic_order": "none"}, "notes_on_the_results": {"notes": ["Every transition is moved up by 0.33 eV, which makes the least direct gap 2.10 eV, as in HSE06. The band gap in HSE06 is 2.07 eV, and without phonons nothing is absorbed between the two.", "The transition across r²SCAN+rVV10's least direct gap, at the zone-boundary point k = (0.5, 0, 0.5), is allowed: its Kane energy 2|p|²/m is 1.45 eV, as a mean over polarisations (2.1 across c and 0.17 along c).", "Some polarisation reaches 1 per μm at 2.10 eV, and at 2.42 eV all of them do, a spread of 0.33 eV. By axis, it is first reached at 2.10 eV across c and 2.42 eV along c.", "Up to 9 eV, the mean ε₂, smoothed by 0.1 eV, has peaks of 7.9 at 3.9 eV, 7.0 at 4.9 eV and 5.0 at 6.7 eV.", "Light of 589 nm lies above the direct gap, so the index there is the real part of a complex one, which we haven't tested and which can change fast with the wavelength. The mean index rises by 0.2725 from 656 to 486 nm, for an Abbe number of 6.7, which doesn't count, since the crystal absorbs at or near those wavelengths.", "Sunlight (AM1.5G) offers 13.0 mA/cm² above the band gap of 2.07 eV, of which a film 500 nm thick on a mirror, with no reflection at its front, absorbs 12.3. With only the radiative loss of a perfect absorber with that gap, a film's efficiency would be 20.1%.", "Spin–orbit coupling, which is left out, narrows the least direct gap by 0.07 eV, and may move the onsets by as much."]}, "run_times": {"this_property": ["HSE06 single point with band energies (6 atoms, 75 k-points, bands at 2 k-points): 19 s on 16 vCPUs (Intel Xeon).", "r²SCAN+rVV10 single point with independent-particle optics (6 atoms, 64 k-points, 85 bands, k·p interpolation between the k-points): 28 s on 4 vCPUs (AMD EPYC).", "r²SCAN+rVV10 single point with independent-particle optics (6 atoms, 64 k-points, 1 k-point for the optics, 14 empty bands): 25 s on 4 vCPUs (Intel Xeon).", "Together these used 8.6 vCPU-minutes."]}}